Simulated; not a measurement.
{"formula": "ScIrAs", "space_group": "P-62m", "property": "plasma frequency and Fermi velocity", "method": {"name": "r²SCAN", "program": "The DFT code and BoltzTraP2 26.3.1", "known_error": "In our tests on 28 metals, its plasma frequencies missed the measured ones by 13% in the median and were mostly too high, most of all in the magnets Fe and FeSn, at 1.7 and 2.6 times the measured."}, "notes": ["BoltzTraP2 interpolated the bands from 748 irreducible k-points. The sums over the Fermi surface are at 300 K, without spin–orbit coupling. The plasma frequency is Drude's, unscreened. All electrons are taken to have one mean free path λ, which isn't calculated. Correlations that make electrons heavier are left out."], "values": {"plasma_frequency_eV": 2.57, "rms_fermi_velocity_1e5_m_per_s": 2.89, "resistivity_times_mean_free_path_1e-16_ohm_m2": 25.0, "lowest_plasma_frequency_eV": 1.56, "highest_plasma_frequency_eV": 3.88, "resistivity_times_mean_free_path_along_best_axis_1e-16_ohm_m2": 12.9, "resistivity_times_mean_free_path_along_worst_axis_1e-16_ohm_m2": 46.8}, "structure": {"cell": {"a": 6.51, "c": 4.023}, "sites": [["Sc", "3f", 0.4224, 0, 0], ["Ir", "3g", 0.7534, 0, 0.5], ["As", "1a", 0, 0, 0], ["As", "2d", "1/3", "2/3", 0.5]], "relaxed_in": "r²SCAN", "starting_structure": "a calculated one, made by putting other elements into a structure from the Materials Project or the Crystallography Open Database and relaxing it with the learned potential PET-OMat"}, "ground_state": {"method": "r²SCAN", "program": "dft", "energy_above_hull_meV_per_atom": 25, "magnetic_order": "none"}, "notes_on_the_results": {"notes": ["The plasma frequency is 1.56 eV in the ab plane and 3.88 along c, with a root mean square of 2.57. On their own k-mesh, these sums have 0.50 states per eV and atom at the Fermi level.", "The resistivity times λ is 46.8 × 10⁻¹⁶ Ω m² in the ab plane and 12.9 along c, with a harmonic mean of 25.0."]}, "run_times": {"this_property": ["r²SCAN single point with band energies, 2 runs (9 atoms, 360 k-points): 20 s (bands at 56 k-points) and 26 s (bands at 126 k-points) on 4 vCPUs (AMD EPYC).", "r²SCAN single point with band energies, 5 runs (9 atoms, 360 k-points): from 13 s (bands at 288 k-points) to 24 s (bands at 320 k-points) on 16 vCPUs (AMD EPYC), summing to 95 s.", "BoltzTraP2, band interpolation and Boltzmann transport, 4 runs (9 atoms, 6 bands): from 4 s (56 irreducible k-points) to 9 s (748 irreducible k-points) on 4 vCPUs (AMD EPYC), summing to 22 s.", "Together these used 30 vCPU-minutes."]}}